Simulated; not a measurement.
{"formula": "Pt2GeO6", "space_group": "C2/m", "property": "electric field gradients and quadrupole couplings", "method": {"name": "r²SCAN+rVV10", "program": "dft", "known_error": "In our tests on 74 crystals, 83 quadrupole couplings of various elements lay typically 10% from the measured ones, and within 25% four times in five, though small ones can be far off."}, "notes": ["The gradients are for atoms at rest. Vzz is the tensor's principal value of largest size. A coupling is the size of eQVzz/h, for the isotope's tabulated quadrupole moment Q (Stone, IAEA, INDC(NDS)-0833, 2021). A site's number counts its element's sites in the structure's order.", "Spin–orbit coupling is left out, which can move the gradients at and beside Pt. In our tests it moved some heavy elements' by next to nothing, and Bi's in Bi₂Se₃ by over half.", "The remaining notes are on the crystal's structure and ground state.", "In our tests on compounds of Rh, Ir, Pd, Pt or Au with oxygen or a halogen, the gap in r²SCAN+rVV10 was typically 30 to 50% narrower than HSE06's, which may itself be too wide."], "structure": {"cell": {"a": 12.246, "b": 3.026, "c": 5.577, "beta": 95.34}, "sites": [["Pt", "4i", 0.3368, 0, 0.6712], ["Ge", "2a", 0, 0, 0], ["O", "4i", 0.1535, 0, 0.089], ["O", "4i", 0.1731, 0, 0.568], ["O", "4i", 0.4984, 0, 0.7755]], "relaxed_in": "r²SCAN+rVV10", "starting_structure": "a calculated one from the Alexandria database"}, "values": {"sites": {"Pt": {"Vzz_1e21_V_per_m2": null}, "Ge": {"Vzz_1e21_V_per_m2": 7.8, "asymmetry": 0.5, "isotope": "73Ge", "quadrupole_coupling_size_MHz": 37.0, "highest_NQR_line_MHz": 6.04}, "O1": {"Vzz_1e21_V_per_m2": -8.53, "asymmetry": 0.09, "Vzz_axis": "at 47° to its shortest bond (to Ge)", "isotope": "17O", "quadrupole_coupling_size_MHz": 5.28, "highest_NQR_line_MHz": 1.58}, "O2": {"Vzz_1e21_V_per_m2": -7.97, "asymmetry": 0.05, "Vzz_axis": "at 64° to its shortest bond (to Pt)", "isotope": "17O", "quadrupole_coupling_size_MHz": 4.94, "highest_NQR_line_MHz": 1.48}, "O3": {"Vzz_1e21_V_per_m2": -10.2, "asymmetry": 0.43, "Vzz_axis": "at 55° to its shortest bond (to Ge)", "isotope": "17O", "quadrupole_coupling_size_MHz": 6.28, "highest_NQR_line_MHz": 1.82}}}, "ground_state": {"method": "r²SCAN+rVV10", "program": "dft", "energy_above_hull_meV_per_atom": 107, "magnetic_order": "none"}, "notes_on_the_results": {"notes": ["In 10²¹ V/m², Vzz comes out as −2.54 (asymmetry 0.18) at Pt. That isn't given as a value, since it's what is left of large parts that cancel, on which our codes have disagreed.", "By Löwdin's projections, O1's p orbital along the axis of Vzz holds 1.76 electrons, and the two across it 1.56 each on average; O2's p orbital along the axis of Vzz holds 1.72 electrons, and the two across it 1.54 each on average; O3's p orbital along the axis of Vzz holds 1.80 electrons, and the two across it 1.56 each on average. These counts move charge from anions to cations, so they compare only between sites with like neighbours, and to about 0.03 electron. In our tests such counts followed large changes of a gradient, but not always those of about 10%."]}, "run_times": {"this_property": ["r²SCAN+rVV10 single point with electric field gradients (9 atoms, 384 k-points): 19 s on 4 vCPUs (AMD EPYC).", "r²SCAN+rVV10 single point (9 atoms, 384 k-points): 21 s on 4 vCPUs (AMD EPYC).", "Together these used 2.7 vCPU-minutes."]}}